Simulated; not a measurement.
{"formula": "InAlP2", "space_group": "P-4m2", "property": "point defect", "of": {"defect": "Al on In's site"}, "method": {"name": "r²SCAN supercell at one k-point, searched from several starting structures in PBEsol, corrected for its size, and set against HSE06's band edges, with the energies of the states that are stable or nearly so from a larger supercell of 96 atoms", "program": "VASP 6.6.1, with our DFT code for the band edges and the permittivity, and pydefect 0.10.1 for the correction", "known_error": "This sort of defect wasn't checked systematically, but donors' levels deeper than 0.1 eV were 0.4 eV from measured ones on average, and anion vacancies' 0.6 eV; formation energies were 0.5 eV off for Schottky and Frenkel pairs, nearly all in halides, and a like calculation of neutral oxygen vacancies was 0.8 eV off; those tests had no larger supercell."}, "notes": ["An electron that might trap itself beside it wasn't sought. Only the nearest neighbours are listed, so longer bonds may be left out.", "The remaining notes are on the crystal's structure and ground state.", "The gap in r²SCAN is typically 20 to 30% too narrow, by our tests."], "caution": "Some of these results are doubtful; see the notes after them.", "structure": {"cell": {"a": 4.017, "c": 5.693}, "sites": [["In", "1a", 0, 0, 0], ["Al", "1c", 0.5, 0.5, 0.5], ["P", "2g", 0, 0.5, 0.2725]], "relaxed_in": "r²SCAN", "starting_structure": "a calculated one, made by putting other elements into a structure from the Materials Project or the Crystallography Open Database and relaxing it with the learned potential PET-OMat"}, "values": {"host_band_gap_eV": 2.27, "stable_charges": [0], "transition_levels": [], "formation_energy_with_fermi_level_at_valence_band_top_eV": {"0": 0.0}, "formation_energy_with_fermi_level_in_mid_gap_eV": 0.0, "growth_for_these_energies": {"favours_the_defect": "most", "chemical_potentials_from_elements_at_0_K_eV": {"Al": -1.49, "In": -0.76}, "in_equilibrium_with": ["the phases into which the crystal would decompose, in its place", "solid AlP from the Materials Project"]}}, "ground_state": {"method": "r²SCAN", "program": "our DFT code", "energy_above_hull_meV_per_atom": 14, "magnetic_order": "none"}, "notes_on_the_results": {"notes": ["Charges from +2 to −2 were calculated, in a supercell of 48 atoms whose images lie 10.6 Å apart. There, at one mean-value k-point, away from Γ, VASP relaxed 15 defect structures with PBEsol, and then, with r²SCAN, the best at each charge that the defect held. A relaxation stops, often at its first step in the second functional, once it is predicted to gain under 4 meV more in the first or 8 meV in the second, and that gain is counted. One that runs out of steps may have up to 50 meV left. The size correction (after Kumagai and Oba) uses a static permittivity of 10.9.", "Aligned by the mean electrostatic potential, HSE06's valence-band top lies 0.28 eV below r²SCAN's, and its conduction-band bottom 0.08 eV above r²SCAN's, whose gap is 1.92 eV with the supercell's settings. Unless it is said below, a deep level stays put while those edges move, so its depth changes by that edge's shift.", "With r²SCAN, VASP also relaxed the states that are stable or nearly so in a larger supercell, of 96 atoms whose images lie 13.9 Å apart, and corrected them likewise. That changed their energies by −0.01 eV at 0. The results include those changes, while the structures and any other state's energy are the first cell's. Counting from the valence-band top, the first cell alone gave no level in the gap.", "The defect is neutral at every Fermi level, with no level in the gap.", "At a charge of 0, it has 4 P at 2.38 Å, where In had 4 P at 2.54 Å.", "These energies put the crystal 14 meV per atom above its competing phases of other formulas, which is within the functional's error, so it is taken as level with them, which narrows the chemical potentials' range or fixes them.", "With the Fermi level at the valence-band top, the formation energy is 1.23 eV at a charge of +2. By these runs that charge is never stable, and in a larger cell the defect may not keep it.", "The remaining notes are on the crystal's structure and ground state.", "Another structure of this formula, one from Alexandria in space group I-42d, lies 14 meV per atom below the crystal."]}, "run_times": {"this_property": ["Our DFT code, r²SCAN single point (4 atoms, 96 k-points): 8 s on 4 vCPUs (Intel Xeon Platinum 8259CL).", "Our DFT code, HSE06 single point with band energies (4 atoms, 108 k-points, bands at 2 k-points): 9 s on 16 vCPUs (AMD EPYC).", "Our DFT code, r²SCAN single point with band energies (4 atoms, 245 k-points, bands at 4 k-points): 7 s on 4 vCPUs (AMD EPYC 7R43).", "Our DFT code, r²SCAN DFPT Γ-point phonons, permittivity and Born charges with their ground state (4 atoms, 150 k-points, 700-point k-mesh for the density and further k-points of its own for the field's response): 51 s on 4 vCPUs (Intel Xeon).", "pydefect, finite-size charge corrections, 15 runs: 2 to 3 s each on 4 vCPUs, summing to 31 s.", "Its runs, timed or not, include those on the perfect crystal, and any on an element, but not those behind its hull of competing phases."]}}